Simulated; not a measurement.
{"series": "A molecule breaks one of a surface atom's bonds (the etchant: HF; the surface: α-cristobalite SiO₂(101) with 4.9 single silanols per nm²; the site: 1; the bond: to *NH (a back bond); the atom's end groups: F₃; the atom's bonds to the solid: 1; the added atom: Si through NH)", "what_changes": "the proton's relay", "about": "These values are gathered from the members' own records, and the series may have further members that aren't given here. A pair of members is compared in the methods that have both. The methods disagree on it if two put it in opposite orders, each by more than any stated margin, and it's otherwise too close to tell if one is within that margin. Signs are counted likewise. A percentage is null where the mean size is within the margin. Agreement between methods doesn't show that they're right.", "quantities": [{"quantity": "the adsorption energy, in eV", "methods_and_checks": ["Plane-wave PAW DFT on slabs in VASP 6.6.1, with no zero-point terms. A learned potential proposed the structures, r²SCAN+rVV10 converged them, and any other method is a single point on those. Where 17 saddles from the same search were set against experiments, mostly for small molecules on silicon and metals, r²SCAN+rVV10's energy from the gas was off by 0.38 eV on average (70% of their mean size), and too low in 16. Against seven measured activation energies of eliminations from silanes, halodisilanes and germanes in the gas, r²SCAN+rVV10 with zero-point terms was off by 0.18 eV on average (8%), and missed our mark on the changes between like reactions (0.28 eV off, or about 100% of their mean size). On those molecules ωB97M-V (7%) and CCSD(T) (5%) met our marks. The highest step of one atom's removal didn't predict the measured activation energies of eight whole etches of Si and SiO₂, and missed our mark. Three of those, all by halogens or their atoms, had a stage for which no path to a stable product was found, and the other five were off by 0.8 eV on average (about 80%). These checks, and any counts of repeated searches, are from calculations in our DFT code, another code. The quickest 26 of 28 steps that were searched afresh in both codes had the same sort of outcome, though in one a search found only a part of the path. Their r²SCAN+rVV10 barriers and other energies differed by a mean 0.018 eV (under 2%), and by at most 0.05 eV but for two reaction energies (0.13 and 0.28 eV), whose searches probably found different products. The other 2 weren't compared. RPBE has no dispersion term, so can put a state that dispersion binds, as it does a large adsorbed molecule, far too high. The methods' agreement is therefore also counted without it. A value “on a cluster” is a hybrid's on the slab, corrected to the named method on a cluster that is cut from it, and so isn't independent of that hybrid's."], "members": [{"member": "H₂O", "note": "It counts from a form of the surface 0.12 eV below the prepared one.", "r²SCAN+rVV10": -1.23, "CCSD(T) on a cluster": -1.06, "HSE06-D3(BJ)": -1.17, "rev-vdW-DF2": -1.15, "RPBE": -0.68, "ωB97M-V on a cluster": -1.11}, {"member": "NH₃", "note": "Its own record lists a doubt. Its path starts with one bond already parted, for which no saddle was located. In its adsorbed complex a proton is shared or has passed to a base. It counts from a form of the surface 0.12 eV below the prepared one.", "r²SCAN+rVV10": -1.78, "CCSD(T) on a cluster": -1.53, "HSE06-D3(BJ)": -1.69, "rev-vdW-DF2": -1.7, "RPBE": -1.11, "ωB97M-V on a cluster": -1.62}, {"member": "none", "note": "Its own record lists a doubt. It counts from a form of the surface 0.12 eV below the prepared one.", "r²SCAN+rVV10": -0.65, "CCSD(T) on a cluster": -0.55, "HSE06-D3(BJ)": -0.56, "rev-vdW-DF2": -0.57, "RPBE": -0.23, "ωB97M-V on a cluster": -0.57}], "agreement": {"margin": 0.03, "all methods but CCSD(T) on a cluster and RPBE and ωB97M-V on a cluster": {"on_each_member's_sign": {"agree": 3, "disagree": 0}, "on_each_pair's_order": {"agree": 3, "disagree": 0}}, "all methods": {"on_each_member's_sign": {"agree": 3, "disagree": 0}, "on_each_pair's_order": {"agree": 3, "disagree": 0}}, "HSE06-D3(BJ) against r²SCAN+rVV10": {"on_each_member's_sign": {"agree": 3, "disagree": 0}, "on_each_pair's_order": {"agree": 3, "disagree": 0}, "mean_difference": 0.08, "mean_absolute_difference_as_percent_of_the_mean_size": 6.6, "mean_absolute_difference_in_changes_between_members_as_percent_of_their_mean_size": 2.7}, "rev-vdW-DF2 against r²SCAN+rVV10": {"on_each_member's_sign": {"agree": 3, "disagree": 0}, "on_each_pair's_order": {"agree": 3, "disagree": 0}, "mean_difference": 0.08, "mean_absolute_difference_as_percent_of_the_mean_size": 6.6, "mean_absolute_difference_in_changes_between_members_as_percent_of_their_mean_size": 0.0}, "CCSD(T) on a cluster against r²SCAN+rVV10": {"on_each_member's_sign": {"agree": 3, "disagree": 0}, "on_each_pair's_order": {"agree": 3, "disagree": 0}, "mean_difference": 0.173, "mean_absolute_difference_as_percent_of_the_mean_size": 14.2, "mean_absolute_difference_in_changes_between_members_as_percent_of_their_mean_size": 13.3}, "RPBE against r²SCAN+rVV10": {"on_each_member's_sign": {"agree": 3, "disagree": 0}, "on_each_pair's_order": {"agree": 3, "disagree": 0}, "mean_difference": 0.547, "mean_absolute_difference_as_percent_of_the_mean_size": 44.8, "mean_absolute_difference_in_changes_between_members_as_percent_of_their_mean_size": 22.1}, "ωB97M-V on a cluster against r²SCAN+rVV10": {"on_each_member's_sign": {"agree": 3, "disagree": 0}, "on_each_pair's_order": {"agree": 3, "disagree": 0}, "mean_difference": 0.12, "mean_absolute_difference_as_percent_of_the_mean_size": 9.8, "mean_absolute_difference_in_changes_between_members_as_percent_of_their_mean_size": 7.1}}}, {"quantity": "the reaction energy, in eV", "methods_and_checks": ["Plane-wave PAW DFT on slabs in VASP 6.6.1, with no zero-point terms. A learned potential proposed the structures, r²SCAN+rVV10 converged them, and any other method is a single point on those. Where 17 saddles from the same search were set against experiments, mostly for small molecules on silicon and metals, r²SCAN+rVV10's energy from the gas was off by 0.38 eV on average (70% of their mean size), and too low in 16. Against seven measured activation energies of eliminations from silanes, halodisilanes and germanes in the gas, r²SCAN+rVV10 with zero-point terms was off by 0.18 eV on average (8%), and missed our mark on the changes between like reactions (0.28 eV off, or about 100% of their mean size). On those molecules ωB97M-V (7%) and CCSD(T) (5%) met our marks. The highest step of one atom's removal didn't predict the measured activation energies of eight whole etches of Si and SiO₂, and missed our mark. Three of those, all by halogens or their atoms, had a stage for which no path to a stable product was found, and the other five were off by 0.8 eV on average (about 80%). These checks, and any counts of repeated searches, are from calculations in our DFT code, another code. The quickest 26 of 28 steps that were searched afresh in both codes had the same sort of outcome, though in one a search found only a part of the path. Their r²SCAN+rVV10 barriers and other energies differed by a mean 0.018 eV (under 2%), and by at most 0.05 eV but for two reaction energies (0.13 and 0.28 eV), whose searches probably found different products. The other 2 weren't compared. RPBE has no dispersion term, so can put a state that dispersion binds, as it does a large adsorbed molecule, far too high. The methods' agreement is therefore also counted without it. A value “on a cluster” is a hybrid's on the slab, corrected to the named method on a cluster that is cut from it, and so isn't independent of that hybrid's. A relay comes back unchanged, so it can't change this energy. Any differences here only show which forms of the surface and the product each case's search found."], "members": [{"member": "H₂O", "note": "It counts from a form of the surface 0.12 eV below the prepared one.", "r²SCAN+rVV10": -0.54, "CCSD(T) on a cluster": -0.51, "HSE06-D3(BJ)": -0.43, "rev-vdW-DF2": -0.54, "RPBE": -0.77, "ωB97M-V on a cluster": -0.47}, {"member": "NH₃", "note": "Its own record lists a doubt. In its adsorbed complex a proton is shared or has passed to a base. It counts from a form of the surface 0.12 eV below the prepared one.", "r²SCAN+rVV10": -0.54, "CCSD(T) on a cluster": -0.51, "HSE06-D3(BJ)": -0.43, "rev-vdW-DF2": -0.54, "RPBE": -0.77, "ωB97M-V on a cluster": -0.47}, {"member": "none", "note": "Its own record lists a doubt. It counts from a form of the surface 0.12 eV below the prepared one. It's to the lowest product found. The path's own is -0.40 eV in r²SCAN+rVV10.", "r²SCAN+rVV10": -0.55, "HSE06-D3(BJ)": -0.44, "rev-vdW-DF2": -0.54, "RPBE": -0.76}], "agreement": {"margin": 0.03, "all methods but CCSD(T) on a cluster and RPBE and ωB97M-V on a cluster": {"on_each_member's_sign": {"agree": 3, "disagree": 0}, "on_each_pair's_order": {"agree": 0, "disagree": 0, "too_close_to_tell": 3}}, "all methods": {"on_each_member's_sign": {"agree": 3, "disagree": 0}, "on_each_pair's_order": {"agree": 0, "disagree": 0, "too_close_to_tell": 3}}, "HSE06-D3(BJ) against r²SCAN+rVV10": {"on_each_member's_sign": {"agree": 3, "disagree": 0}, "on_each_pair's_order": {"agree": 0, "disagree": 0, "too_close_to_tell": 3}, "mean_difference": 0.11, "mean_absolute_difference_as_percent_of_the_mean_size": 20.2, "mean_absolute_difference_in_changes_between_members_as_percent_of_their_mean_size": null}, "rev-vdW-DF2 against r²SCAN+rVV10": {"on_each_member's_sign": {"agree": 3, "disagree": 0}, "on_each_pair's_order": {"agree": 0, "disagree": 0, "too_close_to_tell": 3}, "mean_difference": 0.00333, "mean_absolute_difference_as_percent_of_the_mean_size": 0.6, "mean_absolute_difference_in_changes_between_members_as_percent_of_their_mean_size": null}, "RPBE against r²SCAN+rVV10": {"on_each_member's_sign": {"agree": 3, "disagree": 0}, "on_each_pair's_order": {"agree": 0, "disagree": 0, "too_close_to_tell": 3}, "mean_difference": -0.223, "mean_absolute_difference_as_percent_of_the_mean_size": 41.1, "mean_absolute_difference_in_changes_between_members_as_percent_of_their_mean_size": null}, "CCSD(T) on a cluster against r²SCAN+rVV10": {"on_each_member's_sign": {"agree": 2, "disagree": 0}, "on_each_pair's_order": {"agree": 0, "disagree": 0, "too_close_to_tell": 1}, "mean_difference": 0.03, "mean_absolute_difference_as_percent_of_the_mean_size": 5.6, "mean_absolute_difference_in_changes_between_members_as_percent_of_their_mean_size": null}, "ωB97M-V on a cluster against r²SCAN+rVV10": {"on_each_member's_sign": {"agree": 2, "disagree": 0}, "on_each_pair's_order": {"agree": 0, "disagree": 0, "too_close_to_tell": 1}, "mean_difference": 0.07, "mean_absolute_difference_as_percent_of_the_mean_size": 13.0, "mean_absolute_difference_in_changes_between_members_as_percent_of_their_mean_size": null}}}]}